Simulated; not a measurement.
{"formula": "SrMg2MoN4", "space_group": "Pmn2_1", "property": "phonon spectrum", "method": {"name": "harmonic phonons by finite displacements in r²SCAN", "program": "The DFT code for the forces and phonopy 4.13 for the interpolation, with our own scripts for the force constants and sums", "known_error": "In our tests of r²SCAN on insulators without moments, the highest optical frequency at Γ, without any longitudinal shift, was typically 1.3% from the measured one (91 crystals) and the entropy at 298 K 1.2% (62), with nine in ten within about 6 and 4%, but one soft polar mode was 30% too low."}, "notes": ["The force constants are from frozen waves at 8 distinct wavevectors, on a superlattice that is at least 10 Å across.", "The LO–TO splitting is from Born charges and ε∞ found by perturbation theory with r²SCAN.", "The optical frequencies at Γ are without the shift of the longitudinal modes.", "The sums over the modes are given whether or not the crystal survives to each temperature, and leave out anharmonicity and thermal expansion.", "An instability between the calculated wavevectors could be missed, as could a weak one to a uniform strain.", "The Debye temperature is that of a Debye spectrum with the same mean frequency, and can lie far from the usual one, which rests on the sound waves.", "The dispersion's lines are in the reciprocal axes of the conventional cell, and run from Γ up to the wave that doubles the primitive cell. A point with * is interpolated, which is least sure for the lowest branches, and can make a real mode imaginary. At ζ = 0 the longitudinal modes have their shift for that direction.", "Wavevectors q are in the reciprocal axes of the conventional cell.", "The remaining notes are on the crystal's structure and ground state.", "The gap in r²SCAN is typically 20 to 30% too narrow, by our tests."], "structure": {"cell": {"a": 7.458, "b": 5.736, "c": 5.467}, "sites": [["Sr", "2a", 0, 0.1821, 0], ["Mg", "4b", 0.2467, 0.3286, 0.4843], ["Mo", "2a", 0, 0.8035, 0.4766], ["N", "2a", 0, 0.1313, 0.5218], ["N", "2a", 0, 0.7565, 0.1394], ["N", "4b", 0.2009, 0.6647, 0.6103]], "relaxed_in": "r²SCAN", "starting_structure": "a calculated one from the Alexandria database"}, "values": {"has_imaginary_modes": false, "highest_frequency_cm-1": 905, "optical_frequencies_at_gamma_cm-1": [101, 105, 122, 152, 161, 177, 177, 178, 180, 223, 246, 253, 260, 262, 288, 302, 303, 314, 318, 327, 345, 359, 362, 364, 390, 406, 415, 415, 427, 461, 479, 480, 483, 511, 514, 517, 521, 675, 698, 713, 734, 748, 794, 885, 896], "highest_longitudinal_frequency_at_gamma_cm-1": 905, "frequencies_at_zone_boundary_cm-1": {"q = (1/2, 1/2, 0)": [60, 60, 98, 98, 123, 123, 146, 146, 173, 173, 210, 210, 218, 218, 252, 252, 276, 276, 294, 294, 310, 310, 334, 334, 350, 350, 384, 384, 414, 414, 422, 422, 453, 453, 492, 492, 518, 518, 541, 541, 702, 702, 723, 723, 817, 817, 892, 892], "q = (0, 1/2, 0)": [60, 74, 74, 82, 96, 121, 141, 150, 169, 171, 189, 206, 217, 230, 232, 257, 271, 288, 294, 295, 316, 324, 332, 338, 354, 361, 362, 380, 408, 414, 417, 424, 461, 478, 485, 503, 514, 517, 521, 556, 701, 702, 735, 742, 791, 801, 894, 894], "q = (0, 0, 1/2)": [74, 74, 83, 83, 113, 113, 153, 153, 164, 164, 193, 193, 212, 212, 235, 235, 259, 259, 304, 304, 314, 314, 325, 325, 376, 376, 385, 385, 419, 419, 426, 426, 476, 476, 481, 481, 518, 518, 534, 534, 687, 687, 766, 766, 793, 793, 893, 893], "q = (1/2, 0, 1/2)": [79, 79, 105, 105, 136, 136, 145, 145, 154, 154, 192, 192, 216, 216, 243, 243, 276, 276, 290, 290, 308, 308, 326, 326, 358, 358, 399, 399, 417, 417, 440, 440, 455, 455, 480, 480, 508, 508, 550, 550, 685, 685, 751, 751, 812, 812, 892, 892], "q = (1/2, 0, 0)": [84, 84, 84, 84, 130, 130, 144, 144, 164, 164, 190, 190, 237, 237, 266, 266, 283, 283, 287, 287, 316, 316, 336, 336, 359, 359, 390, 390, 411, 411, 425, 425, 461, 461, 486, 486, 518, 518, 521, 521, 691, 691, 715, 715, 839, 839, 893, 893], "q = (1/2, 1/2, 1/2)": [85, 85, 113, 113, 131, 131, 158, 158, 172, 172, 187, 187, 192, 192, 228, 228, 269, 269, 286, 286, 303, 303, 335, 335, 346, 346, 384, 384, 414, 414, 454, 454, 461, 461, 488, 488, 509, 509, 531, 531, 714, 714, 768, 768, 795, 795, 892, 892], "q = (0, 1/2, 1/2)": [88, 88, 95, 95, 120, 120, 158, 158, 172, 172, 195, 195, 196, 196, 226, 226, 230, 230, 312, 312, 318, 318, 324, 324, 341, 341, 382, 382, 419, 419, 422, 422, 485, 485, 501, 501, 513, 513, 538, 538, 708, 708, 768, 768, 788, 788, 893, 893]}, "dispersion_cm-1": {"(ζ, 0, 0)": {"ζ = 0": [0, 0, 0, 101, 105, 122, 152, 161, 177, 178, 180, 181, 223, 246, 253, 260, 262, 302, 303, 304, 314, 327, 334, 345, 359, 362, 364, 393, 406, 415, 415, 431, 461, 480, 483, 484, 514, 517, 521, 523, 675, 698, 713, 748, 794, 868, 885, 896], "ζ = 1/4*": [44, 44, 73, 108, 108, 127, 147, 147, 166, 173, 195, 200, 205, 254, 257, 261, 269, 290, 298, 303, 312, 324, 333, 340, 357, 361, 377, 393, 408, 412, 420, 429, 460, 472, 485, 485, 516, 517, 521, 522, 679, 703, 706, 733, 812, 859, 889, 895], "ζ = 1/2": [84, 84, 84, 84, 130, 130, 144, 144, 164, 164, 190, 190, 237, 237, 266, 266, 283, 283, 287, 287, 316, 316, 336, 336, 359, 359, 390, 390, 411, 411, 425, 425, 461, 461, 486, 486, 518, 518, 521, 521, 691, 691, 715, 715, 839, 839, 893, 893]}, "(0, ζ, 0)": {"ζ = 0": [0, 0, 0, 101, 105, 122, 161, 162, 177, 177, 178, 185, 223, 246, 253, 260, 269, 288, 302, 303, 314, 318, 333, 350, 359, 362, 369, 390, 406, 415, 417, 427, 461, 479, 483, 495, 511, 514, 521, 556, 675, 698, 734, 743, 794, 805, 885, 905], "ζ = 1/4*": [41, 53, 70, 97, 103, 121, 144, 153, 155, 183, 190, 193, 201, 244, 248, 261, 284, 291, 292, 299, 317, 324, 336, 338, 346, 360, 372, 384, 406, 414, 418, 425, 460, 475, 490, 498, 512, 514, 521, 556, 690, 699, 738, 739, 793, 803, 888, 901], "ζ = 1/2": [60, 74, 74, 82, 96, 121, 141, 150, 169, 171, 189, 206, 217, 230, 232, 257, 271, 288, 294, 295, 316, 324, 332, 338, 354, 361, 362, 380, 408, 414, 417, 424, 461, 478, 485, 503, 514, 517, 521, 556, 701, 702, 735, 742, 791, 801, 894, 894]}, "(0, 0, ζ)": {"ζ = 0": [0, 0, 0, 101, 105, 122, 152, 167, 177, 178, 180, 185, 223, 246, 253, 261, 262, 288, 303, 308, 318, 327, 332, 345, 359, 364, 372, 390, 408, 415, 415, 427, 470, 479, 480, 483, 511, 517, 521, 529, 675, 713, 734, 748, 794, 822, 888, 896], "ζ = 1/4*": [41, 58, 90, 91, 110, 110, 142, 148, 173, 179, 180, 193, 196, 244, 245, 261, 262, 270, 303, 308, 313, 323, 323, 330, 369, 374, 376, 392, 416, 417, 420, 424, 475, 476, 479, 479, 513, 524, 526, 528, 677, 704, 743, 763, 786, 815, 889, 895], "ζ = 1/2": [74, 74, 83, 83, 113, 113, 153, 153, 164, 164, 193, 193, 212, 212, 235, 235, 259, 259, 304, 304, 314, 314, 325, 325, 376, 376, 385, 385, 419, 419, 426, 426, 476, 476, 481, 481, 518, 518, 534, 534, 687, 687, 766, 766, 793, 793, 893, 893]}}, "density_of_states": {"bin_width_cm-1": 50, "percent_of_modes": [1, 6, 8, 11, 7, 8, 12, 7, 8, 8, 8, 0, 0, 2, 4, 3, 3, 4, 0]}, "mean_frequency_cm-1": 383, "mean_frequency_by_element_cm-1": {"Sr": 140, "Mg": 306, "Mo": 285, "N": 507}, "debye_temperature_of_the_mean_frequency_K": 735, "widest_gap_cm-1": 119, "branch_groups": [{"branches": 28, "range_cm-1": [0, 399], "kinetic_energy_percent": {"Mg": 36, "N": 25, "Sr": 21, "Mo": 17}}, {"branches": 12, "range_cm-1": [406, 556], "kinetic_energy_percent": {"N": 82, "Mg": 15}}, {"branches": 6, "range_cm-1": [675, 868], "kinetic_energy_percent": {"N": 85, "Mo": 15}}, {"branches": 2, "range_cm-1": [885, 905], "kinetic_energy_percent": {"N": 98}}], "zero_point_energy_meV_per_atom": 71.3, "vibrational_free_energy_meV_per_atom": {"50 K": 71, "100 K": 70, "200 K": 61, "298 K": 46, "600 K": -37, "1000 K": -201}, "vibrational_entropy_J_per_K_mol_atoms": {"50 K": 1.2, "100 K": 4.4, "200 K": 11.8, "298 K": 18.4, "600 K": 33.1, "1000 K": 45.1}, "isochoric_heat_capacity_J_per_K_mol_atoms": {"50 K": 2.6, "100 K": 7.2, "200 K": 14.5, "298 K": 18.5, "600 K": 22.8, "1000 K": 24.1}, "isochoric_specific_heat_at_298_K_J_per_g_K": 0.514, "mean_on_site_force_constant_N_per_m": {"Sr": 131, "Mg": 150, "Mo": 723, "N": 250}, "rms_displacement_along_one_axis_at_298_K_Å": {"Sr": 0.091, "Mg": 0.082, "Mo": 0.063, "N": 0.085}, "rms_displacement_along_one_axis_at_0_K_Å": {"Sr": 0.042, "Mg": 0.052, "Mo": 0.031, "N": 0.056}, "rms_displacement_by_axis_at_298_K_Å": {"Sr": {"a": 0.079, "b": 0.105, "c": 0.087}, "Mg": {"a": 0.082, "b": 0.082, "c": 0.083}, "Mo": {"a": 0.059, "b": 0.066, "c": 0.064}, "N": {"a": 0.081, "b": 0.089, "c": 0.086}}}, "ground_state": {"method": "r²SCAN", "program": "dft", "energy_above_hull_meV_per_atom": 25, "magnetic_order": "none"}, "notes_on_the_results": {"notes": ["The zone's boundary is listed only where a wave doubles the cell. The softest mode there has 61% of its kinetic energy on Sr, 17% on Mo and 15% on N, and moves the atoms mostly along b. Sr moves furthest."]}, "run_times": {"this_property": ["r²SCAN single point, 29 runs (16 atoms, 64 k-points): 16 to 24 s each on 4 vCPUs (AMD EPYC), summing to 9.9 min.", "r²SCAN single point, 90 runs (32 atoms, 32 k-points): 8 to 22 s each on 16 vCPUs (AMD EPYC), summing to 24 min.", "r²SCAN DFPT permittivity and Born charges with their ground state (16 atoms, 36 k-points, further k-points of its own for the field's response): 12 s on 16 vCPUs (AMD EPYC).", "phonopy, phonon spectrum and thermal properties from given force constants (16 atoms): 7 s on 4 vCPUs (Intel Xeon).", "phonopy, phonon density of states from given force constants (16 atoms): 3 s on 4 vCPUs (Intel Xeon).", "phonopy, phonon dispersion from given force constants (16 atoms): 2 s on 4 vCPUs (Intel Xeon).", "Together these used 7.2 vCPU-hours."]}}